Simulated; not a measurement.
{"title": "Ligand's removal by a reducing agent's fragment, on bare Ir(111): first AlMe₂Cl monomer dissociates at its bond to Cl; and in this step the two parts join again and leave", "sort": "ligand's removal by a reducing agent's fragment", "process": "Steps of this sort occur in the reducing step of a metal's deposition. These molecules and this surface are one of many combinations that were calculated for comparison, and need not be a working process.", "equation": "Cl* + AlMe₂* → AlMe₂Cl", "notation": "A star marks what is bound to the surface. Me is methyl.", "surface": "bare Ir(111), carrying the product of AlMe₂Cl → AlMe₂* + Cl*. Its Al atom is bonded to three Ir of the face's own", "molecules": ["AlMe₂Cl, chlorodimethylaluminium (DMAC)"], "series": [{"series": "on several surfaces: first AlMe₂Cl monomer dissociates at its bond to Cl; and in this step the two parts join again and leave", "what_changes": "the surface", "here": "bare Ir(111)"}], "method": {"slab": "The slab was cut from the bulk crystal, with 4 atomic layers. The lowest 2 are held at the bulk's places. The cell has r²SCAN+rVV10's own lattice constants. For this record DFT relaxed all but the 32 held atoms of the slab's 74 (AlIr₆₄C₂H₆Cl), in a periodic cell of 10.84 by 10.84 Å at 120° (1.02 nm²) that is 25 Å high.", "dft": "Plane-wave PAW DFT in our DFT code, with a cutoff of 570 eV (around which the plane waves fade out), a 3×3 mesh of k-points shifted from Γ by 0.5 and 0.5 of a step, Gaussian smearing of 0.2 eV and a dipole correction. Each gas is one molecule in a box, at the same cutoff. Structures were converged on r²SCAN+rVV10's own forces, to 0.03 eV/Å unless a doubt says otherwise, by our optimiser, in which a learned potential only chooses the next point. Each energy is then a single point with a search for lower electronic states, magnetic ones included. The values in rev-vdW-DF2 and RPBE are such single points on r²SCAN+rVV10's structures, and not those methods' own minima or saddles. RPBE has no dispersion term, so can put a state that dispersion binds, as it does a large adsorbed molecule, far too high.", "search": "Paths were searched with the potential PET-MAD (PET-MAD-S 1.6, learned from r²SCAN without spin), with D3(BJ) added. From 1 choice of reacting atoms it relaxed 194 poses with the bonds half made, tried to climb from 6 of them to saddles, and drove the bonds from 20 other starts, and found 26 paths, repeats included. A second learned potential made 120 further searches for saddles. 4 of the lowest paths were then tried in DFT. The record gives one that runs downhill from the gas if there is one, and otherwise the lowest, preferring those without side reactions. Each saddle has a negative curvature in DFT, and was followed down on both sides. A lower path, or another reaction altogether, may exist.", "zero_point_terms": "They are harmonic, from the vibrations of 16 atoms at and around the reacting bonds, with all the others held. Each is for r²SCAN+rVV10's own states, and needn't suit a method whose value is between others.", "warnings": "The optimiser's points go through the program's interface for dynamics, which can warn of a trajectory's energy whenever the search jumps to an unrelated structure. A real change of electronic state at a given structure shows against its single point, and is then listed as a doubt."}, "known_errors": ["This sort of step hasn't been checked against measurements. Where 17 of our saddles' energies from the gas were set against experiments, mostly for small molecules on silicon and metals, r²SCAN+rVV10 was off by 0.38 eV on average (70% of their mean size), and too low in 16. On the same structures the error was 0.30 eV (55%) in rev-vdW-DF2, 0.28 eV (51%) in RPBE.", "In 97 random steps of this kind, searched with one potential, a second search with twice the tries found a path more than 0.1 eV lower, or one with no barrier, in 16, where barriers averaged 0.9 eV. Three slower ones hadn't ended, and neither search can find a mechanism that wasn't among its routes.", "On our structures, mostly of non-metals, VASP's single points repeated 133 of r²SCAN+rVV10's barriers to 0.008 eV on average (1% of their mean size), and 159 reaction energies to 0.012 eV (1%). A finer k-mesh moved such values by under 0.01 eV on average (under 1%), and by 0.17 eV at most.", "Energies are electronic ones, extrapolated to no smearing, with no zero-point, thermal or entropy terms and no spin–orbit coupling. They hold for this slab and coverage, and the slab's size wasn't varied for this case."], "reacting_bonds": {"site_and_mechanism": "from neighbouring sites", "bonds_to_form": ["Al65–Cl74"], "bonds_free_to_break_or_stay": ["Al65–Ir52", "Al65–Ir53", "Al65–Ir56", "Cl74–Ir51", "Cl74–Ir62", "Cl74–Ir63", "C70–Ir52"]}, "outcome": "One saddle was found on the path. The path's largest rise is from the path's end to the products apart.", "values": [{"quantity": "barrier", "definition": "The energy of the saddle less that of the surface before the step. The path itself starts 0.18 eV above the latter, and no barrier between those two was calculated.", "eV": {"r²SCAN+rVV10": 0.22, "rev-vdW-DF2": 0.14, "RPBE": 0.04}, "agreement": "The slab's 2 methods with dispersion span 0.08 eV, or 36% of r²SCAN+rVV10's value.", "zero_point_term_to_add_eV": {"r²SCAN+rVV10": -0.01}}, {"quantity": "reverse barrier", "definition": "The energy of the saddle less that of the path's end.", "eV": {"r²SCAN+rVV10": 0.29, "rev-vdW-DF2": 0.25, "RPBE": 0.28}, "agreement": "The slab's 2 methods with dispersion span 0.04 eV, or 14% of r²SCAN+rVV10's value.", "zero_point_term_to_add_eV": {"r²SCAN+rVV10": -0.02}}, {"quantity": "largest rise", "definition": "Each method's own largest rise from one state to a later one, between the reactants and the products, among the states that it calculated. In r²SCAN+rVV10 it's from the path's end to the products apart.", "eV": {"r²SCAN+rVV10": 2.41, "rev-vdW-DF2": 1.98, "RPBE": 0.68}, "agreement": "The slab's 2 methods with dispersion span 0.43 eV, or 18% of r²SCAN+rVV10's value.", "zero_point_term_to_add_eV": {"r²SCAN+rVV10": -0.05}}, {"quantity": "reaction energy", "definition": "The energy of the products apart less that of the surface before the step. It's negative where the step releases energy. The surface after was relaxed from this path's end, and may not be in its lowest form.", "eV": {"r²SCAN+rVV10": 2.35, "rev-vdW-DF2": 1.87, "RPBE": 0.43}, "agreement": "The slab's 2 methods with dispersion agree on the sign, and span 0.48 eV, or 20% of r²SCAN+rVV10's value. RPBE, without dispersion, has the same sign as r²SCAN+rVV10.", "zero_point_term_to_add_eV": {"r²SCAN+rVV10": -0.05}}, {"quantity": "reaction energy before anything leaves", "definition": "The energy of the path's end less that of the surface before the step.", "eV": {"r²SCAN+rVV10": -0.06, "rev-vdW-DF2": -0.11, "RPBE": -0.25}, "agreement": "The slab's 2 methods with dispersion agree on the sign, and span 0.05 eV. RPBE, without dispersion, has the same sign as r²SCAN+rVV10.", "zero_point_term_to_add_eV": {"r²SCAN+rVV10": 0.0}}, {"quantity": "desorption energy of what leaves", "definition": "The energy of the products apart less that of the path's end. It includes the surface's relaxation afterwards, and no barrier to it was searched for.", "eV": {"r²SCAN+rVV10": 2.41, "rev-vdW-DF2": 1.98, "RPBE": 0.68}, "agreement": "The slab's 2 methods with dispersion agree on the sign, and span 0.43 eV, or 18% of r²SCAN+rVV10's value. RPBE, without dispersion, has the same sign as r²SCAN+rVV10.", "zero_point_term_to_add_eV": {"r²SCAN+rVV10": -0.05}}], "rate_constants": {"about": "log₁₀ of rates in s⁻¹ over one saddle at one site, by harmonic transition-state theory. Each takes its method's energies, and r²SCAN+rVV10's quantum vibrations of the atoms that the zero-point terms cover, with those under 50 cm⁻¹ raised to that. The spread is that of the methods with dispersion. It isn't the whole error, since tunnelling, other paths, anharmonic motion and the other atoms' entropy are left out. None is given where a barrier is too low for the theory, or from a molecule that the method binds by under 3kT. They haven't been checked against measurements, and aren't rates of growth or etching.", "tables": [{"of": "From the surface before the step over the saddle. The products lie above this saddle, so the whole step can be far slower.", "rates": [{"celsius": 100, "log10_per_second": {"r²SCAN+rVV10": 9.9, "rev-vdW-DF2": 11.0, "RPBE": null}, "spread_in_decades": 1.1}, {"celsius": 200, "log10_per_second": {"r²SCAN+rVV10": 10.5, "rev-vdW-DF2": 11.4, "RPBE": null}, "spread_in_decades": 0.9}, {"celsius": 300, "log10_per_second": {"r²SCAN+rVV10": 10.9, "rev-vdW-DF2": 11.6, "RPBE": null}, "spread_in_decades": 0.7}, {"celsius": 400, "log10_per_second": {"r²SCAN+rVV10": 11.2, "rev-vdW-DF2": 11.8, "RPBE": null}, "spread_in_decades": 0.6}]}, {"of": "Backwards from the path's end over the saddle. The molecule can desorb instead, so this doesn't rank gases by how readily they react.", "rates": [{"celsius": 100, "log10_per_second": {"r²SCAN+rVV10": 9.1, "rev-vdW-DF2": 9.6, "RPBE": 9.2}, "spread_in_decades": 0.5}, {"celsius": 200, "log10_per_second": {"r²SCAN+rVV10": 10.0, "rev-vdW-DF2": 10.3, "RPBE": 10.0}, "spread_in_decades": 0.3}, {"celsius": 300, "log10_per_second": {"r²SCAN+rVV10": 10.5, "rev-vdW-DF2": 10.8, "RPBE": 10.5}, "spread_in_decades": 0.3}, {"celsius": 400, "log10_per_second": {"r²SCAN+rVV10": 10.9, "rev-vdW-DF2": 11.1, "RPBE": 10.9}, "spread_in_decades": 0.2}]}]}, "notes": ["A separate search over sites and conformers found no product of this equation alone that lies more than 0.05 eV below this path's."], "states": {"about": "All of these are r²SCAN+rVV10's, unless a key names another method. An atom's number is its place in the cell, and a bonded neighbour is any atom within about 1.3 times the sum of the covalent radii, which at a saddle can be a mere contact. Energies count from the surface before the step, with any arriving gas far away. An imaginary wavenumber is from DFT's curvature along a direction that the optimiser's model gave, so its size is a lower limit. Where a molecule has no bound empty level, its LUMO is a state of its box. A d band's centre is taken from 10 eV below the Fermi level to 5 eV above. The dipole is the whole cell's, and is positive where its positive end is on top.", "in_order": [{"state": "the surface before the step", "is": "a minimum", "energy_eV": 0.0, "lengths_Å": {"Al65–Cl74": 4.51, "Al65–Ir52": 2.64, "Al65–Ir53": 2.45, "Al65–Ir56": 2.46, "Cl74–Ir51": 2.53, "Cl74–Ir62": 2.44, "Cl74–Ir63": 2.56, "C70–Ir52": 2.16}, "bonded_neighbours_Å": {"Ir51": "Cl74 2.53, 9 Ir at 2.64 to 2.80", "Ir52": "C70 2.16, Al65 2.64, 9 Ir at 2.71 to 2.83", "Ir53": "Al65 2.45, 9 Ir at 2.64 to 2.82", "Ir56": "Al65 2.46, 9 Ir at 2.66 to 2.82", "Ir62": "Cl74 2.44, 9 Ir at 2.63 to 2.79", "Ir63": "Cl74 2.56, 9 Ir at 2.63 to 2.80", "Al65": "C66 1.94, C70 2.30, Ir53 2.45, Ir56 2.46, Ir52 2.64", "C70": "H73 1.09, H71 1.10, H72 1.10, Ir52 2.16, Al65 2.30", "Cl74": "Ir62 2.44, Ir51 2.53, Ir63 2.56"}, "bader_charges_e": {"Ir51": 0.03, "Ir52": -0.09, "Ir53": -0.55, "Ir56": -0.56, "Ir62": 0.05, "Ir63": 0.03, "Al65": 2.26, "C70": -0.38, "Cl74": -0.39}, "work_function_eV": 4.88, "d_band_centres_from_the_fermi_level_eV": {"Ir51": -2.55, "Ir52": -2.48, "Ir53": -2.53, "Ir56": -2.54, "Ir62": -2.6, "Ir63": -2.56}, "dipole_e_Å": 0.43}, {"state": "the path's start", "is": "a minimum", "energy_eV": 0.18, "lengths_Å": {"Al65–Cl74": 3.79, "Al65–Ir52": 2.61, "Al65–Ir53": 2.48, "Al65–Ir56": 2.47, "Cl74–Ir51": 2.35, "Cl74–Ir62": 3.42, "Cl74–Ir63": 3.86, "C70–Ir52": 2.16}}, {"state": "the saddle", "is": "a saddle", "energy_eV": 0.22, "lengths_Å": {"Al65–Cl74": 3.02, "Al65–Ir52": 2.53, "Al65–Ir53": 2.65, "Al65–Ir56": 2.44, "Cl74–Ir51": 2.37, "Cl74–Ir62": 3.78, "Cl74–Ir63": 3.92, "C70–Ir52": 2.18}, "angles_deg": {"Ir52–Al65–Cl74": 83, "Ir53–Al65–Cl74": 139, "Ir56–Al65–Cl74": 80, "Ir51–Cl74–Al65": 82, "Ir62–Cl74–Al65": 121, "Ir63–Cl74–Al65": 84}, "imaginary_wavenumber_per_cm": 99, "bonded_neighbours_Å": {"Ir51": "Cl74 2.37, 9 Ir at 2.70 to 2.78", "Ir52": "C70 2.18, Al65 2.53, 9 Ir at 2.69 to 2.84", "Ir53": "Al65 2.65, 9 Ir at 2.67 to 2.77", "Ir56": "Al65 2.44, 9 Ir at 2.65 to 2.84", "Ir62": "9 Ir at 2.67 to 2.73", "Ir63": "9 Ir at 2.65 to 2.76", "Al65": "C66 1.94, C70 2.29, Ir56 2.44, Ir52 2.53, Ir53 2.65", "C70": "H73 1.09, H71 1.10, H72 1.10, Ir52 2.18, Al65 2.29", "Cl74": "Ir51 2.37"}, "bader_charges_e": {"Ir51": 0.13, "Ir52": -0.19, "Ir53": -0.37, "Ir56": -0.55, "Ir62": -0.06, "Ir63": -0.06, "Al65": 2.27, "C70": -0.39, "Cl74": -0.51}, "work_function_eV": 5.21, "dipole_e_Å": 0.25}, {"state": "the path's end", "is": "a minimum", "energy_eV": -0.06, "lengths_Å": {"Al65–Cl74": 2.27, "Al65–Ir52": 2.57, "Al65–Ir53": 3.42, "Al65–Ir56": 2.46, "Cl74–Ir51": 2.48, "Cl74–Ir62": 3.72, "Cl74–Ir63": 3.86, "C70–Ir52": 2.17}, "bonded_neighbours_Å": {"Ir51": "Cl74 2.48, 9 Ir at 2.70 to 2.79, Al65 2.99", "Ir52": "C70 2.17, Al65 2.57, 9 Ir at 2.70 to 2.85", "Ir53": "9 Ir at 2.68 to 2.75", "Ir56": "Al65 2.46, 9 Ir at 2.67 to 2.80", "Ir62": "9 Ir at 2.66 to 2.73", "Ir63": "9 Ir at 2.66 to 2.75", "Al65": "C66 1.94, C70 2.31, Cl74 2.27, Ir56 2.46, Ir52 2.57, Ir51 2.99", "C70": "H71 1.09, H73 1.10, H72 1.10, Ir52 2.17, Al65 2.31", "Cl74": "Al65 2.27, Ir51 2.48"}, "bader_charges_e": {"Ir51": 0.05, "Ir52": -0.2, "Ir53": -0.09, "Ir56": -0.58, "Ir62": -0.07, "Ir63": -0.07, "Al65": 2.34, "C70": -0.35, "Cl74": -0.66}, "work_function_eV": 5.1, "dipole_e_Å": 0.31, "other_bonds_since_the_reactants": "Ir51–Al65 formed"}, {"state": "the surface after the step", "is": "a minimum", "bonded_neighbours_Å": {"Ir51": "9 Ir at 2.68 to 2.71", "Ir52": "9 Ir at 2.68 to 2.71", "Ir53": "9 Ir at 2.68 to 2.71", "Ir56": "9 Ir at 2.68 to 2.71", "Ir62": "9 Ir at 2.68 to 2.71", "Ir63": "9 Ir at 2.68 to 2.71"}, "bader_charges_e": {"Ir51": -0.07, "Ir52": -0.07, "Ir53": -0.07, "Ir56": -0.07, "Ir62": -0.07, "Ir63": -0.07}, "work_function_eV": 5.63, "dipole_e_Å": 0.01}, {"state": "the leaving gas", "is": "a molecule of AlC₂H₆Cl", "lengths_Å": {"Al65–Cl74": 2.11}, "bonded_neighbours_Å": {"Al65": "C70 1.94, C66 1.94, Cl74 2.11", "C70": "H71 1.09, H73 1.09, H72 1.09, Al65 1.94", "Cl74": "Al65 2.11"}, "bader_charges_e": {"Al65": 2.36, "C70": -0.77, "Cl74": -0.85}, "homo_lumo_gap_eV": {"r²SCAN+rVV10": 5.82}}]}, "structures": {"about": "Positions in Å of the reacting groups and the atoms that hold them, with the vacuum along +z. The slab is periodic in its plane, so two bonded atoms may be printed a cell apart. The minima and saddles are r²SCAN+rVV10's.", "the path's start": "Ir51 2.72 1.53 12.63; Ir52 1.31 3.91 12.76; Ir53 2.70 6.32 12.61; Ir56 4.12 3.89 12.59; Ir62 1.33 -0.81 12.56; Ir63 -0.03 1.55 12.56; Al65 2.97 4.81 14.57; C66 3.54 5.08 16.40; H67 2.85 5.73 16.95; H68 4.53 5.55 16.40; H69 3.62 4.13 16.93; C70 0.93 3.82 14.89; H71 0.77 4.79 15.39; H72 1.61 3.19 15.46; H73 -0.04 3.32 14.97; Cl74 2.99 1.03 14.90", "the saddle": "Ir51 2.72 1.55 12.65; Ir52 1.28 3.92 12.76; Ir53 2.71 6.29 12.62; Ir56 4.12 3.91 12.57; Ir62 1.34 -0.80 12.56; Ir63 -0.03 1.54 12.56; Al65 2.91 4.54 14.60; C66 3.40 5.06 16.40; H67 2.83 5.93 16.72; H68 4.46 5.32 16.44; H69 3.22 4.25 17.12; C70 0.71 3.95 14.86; H71 0.57 4.95 15.28; H72 1.31 3.33 15.55; H73 -0.27 3.47 14.89; Cl74 3.04 1.55 14.99", "the path's end": "Ir51 2.71 1.53 12.65; Ir52 1.30 3.93 12.79; Ir53 2.71 6.28 12.58; Ir56 4.10 3.93 12.59; Ir62 1.34 -0.80 12.56; Ir63 -0.04 1.54 12.56; Al65 2.95 3.65 14.74; C66 3.56 4.60 16.33; H67 3.44 5.68 16.19; H68 4.62 4.41 16.49; H69 3.01 4.30 17.22; C70 0.69 4.07 14.87; H71 0.84 5.07 15.30; H72 1.02 3.30 15.59; H73 -0.40 3.90 14.86; Cl74 2.85 1.42 15.12"}, "run_times": ["search for the lowest product with the learned potential PET-MAD and D3(BJ), 2 runs (74 atoms): 109 to 323 s each on 16 vCPUs (AMD EPYC).", "first guesses at the step's saddles with the learned potential PET-MAD and D3(BJ), 2 runs (74 atoms): 213 to 252 s each on 16 vCPUs (AMD EPYC, Intel Xeon).", "relaxations with a learned potential, and not DFT, 2 runs (64 to 74 atoms): 3 to 40 s each on one shared H100.", "checks of the proposed structures with the learned potential PET-MAD and D3(BJ), 3 runs (74 atoms): 16 to 111 s each on 8 vCPUs (AMD EPYC, Intel Xeon).", "r²SCAN+rVV10 relaxation in our DFT code, with the learned potential PET-MAD choosing the steps, 10 runs (64 to 74 atoms): 95 to 372 s each on 16 vCPUs (AMD EPYC, Intel Xeon).", "r²SCAN+rVV10 single point in our DFT code, with a search for lower electronic states, 13 runs (64 to 74 atoms): 545 to 2,422 s each on 16 vCPUs (AMD EPYC, Intel Xeon, Intel Xeon 6975P-C).", "r²SCAN+rVV10 relaxation of a molecule in our DFT code, with the learned potential PET-MAD choosing the steps, 3 runs (10 atoms): 45 to 58 s each on 8 vCPUs (AMD EPYC, Intel Xeon).", "r²SCAN+rVV10 single point of a molecule in our DFT code, with a search for lower electronic states, 3 runs (10 atoms): 37 to 74 s each on 8 vCPUs (AMD EPYC, Intel Xeon).", "search for the step's paths with the learned potential PET-MAD and D3(BJ) (74 atoms): 1,524 s on 16 vCPUs (AMD EPYC).", "searches for saddles and their ends with a learned potential, and not DFT, 3 runs (74 atoms): 5 to 192 s each on one shared H100.", "turning groups about their bonds, with no energies: 2 s on 4 vCPUs (AMD EPYC).", "r²SCAN+rVV10 search for saddles and their ends in our DFT code, with the learned potential PET-MAD choosing the steps (74 atoms): 4,666 s on 16 vCPUs (Intel Xeon).", "rev-vdW-DF2 single point of a molecule in our DFT code, with a search for lower electronic states (10 atoms): 29 s on 8 vCPUs (AMD EPYC).", "RPBE single point of a molecule in our DFT code, with a search for lower electronic states (10 atoms): 15 s on 8 vCPUs (AMD EPYC).", "rev-vdW-DF2 single point in our DFT code, with a search for lower electronic states (74 atoms): 980 s on 16 vCPUs (Intel Xeon).", "RPBE single point in our DFT code, with a search for lower electronic states (74 atoms): 417 s on 16 vCPUs (AMD EPYC).", "rev-vdW-DF2 single points on 3 structures in our DFT code, with a search for lower electronic states (74 atoms): 1,490 s on 16 vCPUs (AMD EPYC).", "RPBE single points on 3 structures in our DFT code, with a search for lower electronic states (74 atoms): 1,512 s on 16 vCPUs (AMD EPYC).", "r²SCAN+rVV10 force constants by finite differences in our DFT code, 4 runs (64 to 74 atoms): 2,494 to 6,185 s each on 16 vCPUs (AMD EPYC, Intel Xeon, Intel Xeon 6975P-C).", "r²SCAN+rVV10 force constants by finite differences in our DFT code (10 atoms): 306 s on 8 vCPUs (AMD EPYC)."]}